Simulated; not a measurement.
{"formula": "NpPd2Ge2", "space_group": "I4/mmm", "property": "plasma frequency and Fermi velocity", "method": {"name": "r²SCAN", "program": "The DFT code and BoltzTraP2 26.3.1", "known_error": "In our tests on 28 metals, its plasma frequencies missed the measured ones by 13% in the median and were mostly too high, most of all in the magnets Fe and FeSn, at 1.7 and 2.6 times the measured."}, "notes": ["BoltzTraP2 interpolated the bands from 2333 irreducible k-points. The sums over the Fermi surface are at 300 K, without spin–orbit coupling, averaged over magnetic domains. The plasma frequency is Drude's, unscreened. All electrons are taken to have one mean free path λ, which isn't calculated. Correlations that make electrons heavier are left out.", "In reality an actinide's 5f bands are much changed by spin–orbit coupling and by correlation, which are left out, so these figures are only a rough guide wherever those bands reach the Fermi level.", "These are the figures of the magnetic order that is given, and can change much with that order.", "The remaining notes are on the crystal's structure and ground state.", "A partly filled 5f shell has several states in r²SCAN, and a calculation can end in one that is up to 0.1 eV per atom above the lowest, with another gap and another ranking of the magnetic orders. In our tests, r²SCAN's volumes for metals with moments on uranium, plutonium or americium ran from 6% too small to 15% too large.", "The ground state's moments on neptunium are the spins alone, without the orbital moments that spin–orbit coupling brings. The real moments on neptunium, and their order, may be quite different, and in many such metals they vanish.", "DFT can miss strong correlation in the 5f bands of neptunium, so the real states at the Fermi level may be quite different.", "r²SCAN can give a metal moments that are too large, or that the real one lacks, and can choose the wrong order."], "caution": "The crystal's structure or ground state is in some doubt; see the notes after the results.", "values": {"plasma_frequency_eV": 4.16, "rms_fermi_velocity_1e5_m_per_s": 4.89, "resistivity_times_mean_free_path_1e-16_ohm_m2": 14.8, "lowest_plasma_frequency_eV": 3.57, "highest_plasma_frequency_eV": 5.14, "resistivity_times_mean_free_path_along_best_axis_1e-16_ohm_m2": 10.4, "resistivity_times_mean_free_path_along_worst_axis_1e-16_ohm_m2": 18.9}, "structure": {"cell": {"a": 4.288, "c": 10.184}, "sites": [["Np", "2a", 0, 0, 0], ["Pd", "4d", 0, 0.5, 0.25], ["Ge", "4e", 0, 0, 0.3797]], "relaxed_in": "r²SCAN", "starting_structure": "a calculated one from the Materials Project"}, "ground_state": {"method": "r²SCAN", "program": "dft", "energy_above_hull_meV_per_atom": 0, "magnetic_order": "antiferromagnetic"}, "notes_on_the_results": {"notes": ["The plasma frequency is 3.57 eV in the ab plane and 5.14 along c, with a root mean square of 4.16.", "The resistivity times λ is 18.9 × 10⁻¹⁶ Ω m² in the ab plane and 10.4 along c, with a harmonic mean of 14.8.", "The remaining notes are on the crystal's structure and ground state.", "In its magnetic order, a distortion strains the crystal by up to 0.7% and shifts atoms by up to 0.01 Å, which is averaged out in the structure that is given."]}, "run_times": {"this_property": ["r²SCAN single point with band energies, 11 runs (10 atoms, 480 k-points, spin-polarised): from 6.9 min (bands at 320 k-points) to 12 min (bands at 583 k-points) on 16 vCPUs, summing to 87 min.", "BoltzTraP2, band interpolation and Boltzmann transport, 4 runs (10 atoms, 14 bands): from 9 s (128 irreducible k-points) to 27 s (2,333 irreducible k-points) on 4 vCPUs (AMD EPYC), summing to 55 s.", "Together these used 23 vCPU-hours."]}}